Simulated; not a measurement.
{"formula": "CH5NTeZn", "space_group": "Pbca", "property": "Bader charges", "method": {"name": "r²SCAN+rVV10, with Bader's analysis of the density", "program": "our DFT code", "known_error": "In our tests on over 100 crystals, our DFT code's and VASP's mean charges of an element differed by 0.01 e in the median, and by about 0.3 e at most, in perchlorates, where our DFT code's match a calculation with all the electrons."}, "notes": ["Sites are numbered by element in the order of the structure's list, and are given only where an element's atoms differ by 0.05 e or more.", "A Bader charge is not an oxidation state: in a salt it's usually smaller, and in an alloy it also counts how the atoms share the space.", "Our own script averages the atoms' charges, and gives any maximum of the density on a bond between two like atoms of a non-metal or metalloid to those atoms.", "The values leave out spin–orbit coupling.", "The remaining notes are on the crystal's structure and ground state.", "The gap in r²SCAN+rVV10 is typically 20 to 30% too narrow, by our tests.", "With spin–orbit coupling a gap in r²SCAN+rVV10 is usually too narrow, so it needn't be nearer the real one than the gap without."], "caution": "The crystal's structure or ground state is in some doubt; see the notes after the results.", "structure": {"cell": {"a": 6.923, "b": 17.571, "c": 7.19}, "sites": [["N", "8c", 0.1223, 0.1164, 0.0742], ["H", "8c", -0.0188, 0.1148, 0.0323], ["H", "8c", 0.1433, 0.5428, 0.1186], ["H", "8c", 0.1284, -0.0005, 0.1594], ["H", "8c", 0.1199, 0.1365, 0.2079], ["H", "8c", 0.2084, 0.0184, 0.9294], ["Zn", "8c", 0.2478, 0.7006, 0.9123], ["C", "8c", 0.2071, 0.0398, 0.0715], ["Te", "8c", 0.1257, 0.174, 0.5717]], "relaxed_in": "r²SCAN+rVV10", "starting_structure": "a measured one from the Crystallography Open Database"}, "values": {"mean_charges_e": {"N": -1.16, "H": 0.17, "Zn": 0.72, "C": 0.31, "Te": -0.75}, "charges_of_unlike_sites_e": {"H1": 0.4, "H2": 0.03, "H3": 0.01, "H4": 0.4, "H5": 0.03}, "mean_basin_volumes_Å3": {"N": 13.2, "H": 5.6, "Zn": 15.7, "C": 9.1, "Te": 43.3}}, "ground_state": {"method": "r²SCAN+rVV10", "program": "our DFT code", "energy_above_hull_meV_per_atom": 36, "magnetic_order": "none"}, "notes_on_the_results": {"notes": ["The remaining notes are on the crystal's structure and ground state.", "The crystal's relaxation moved far from the starting structure.", "Its volume ends 7% smaller and its cell's b ends 7% shorter than in the measured structure from which it began. The calculation leaves out thermal and zero-point expansion.", "The ground state's band edges weren't searched for again with spin–orbit coupling, so its gap with that may be too wide."]}, "run_times": {"this_property": ["Our DFT code, r²SCAN+rVV10 single point with Bader charges (72 atoms, 60 k-points): 49 s on 16 vCPUs (AMD EPYC)."]}}